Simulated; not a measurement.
{"series": "Responses to fields and strains: GaN with n Zn on cation sites and n Ti on cation sites, in a cell of 48 formula units, as a film at +2% strain", "what_changes": "the number n", "about": "These values are gathered from the members' own records, and the series may have further members that aren't given here. A pair of members is compared in the methods that have both. The methods disagree on it if two put it in opposite orders, each by more than any stated margin, and it's otherwise too close to tell if one is within that margin. Signs are counted likewise. A percentage is null where the mean size is within the margin. Agreement between methods doesn't show that they're right.", "quantities": [{"quantity": "the wurtzite phase's static permittivity along c", "methods_and_checks": ["DFT, for one domain at 0 K, from structures that the learned potential PET-MAD proposed. Each functional has its own relaxations. Against measurements, the static permittivity of stress-free cells in r²SCAN+rVV10 had errors of +0 to +1% (2 values) in GaN."], "members": [{"member": "n = 0 (Ga48N48)", "r²SCAN+rVV10": 10.78, "r²SCAN": 10.85, "PBEsol": 11.48, "LDA": 10.97}, {"member": "n = 4 (Ga40Zn4Ti4N48)", "r²SCAN+rVV10": 12.8, "r²SCAN": 12.87, "PBEsol": 13.73, "LDA": 13.22}, {"member": "n = 8 (Ga32Zn8Ti8N48)", "r²SCAN+rVV10": 13.95, "r²SCAN": 14.04, "PBEsol": 15.08, "LDA": 14.59}], "agreement": {"margin": 0.05, "all methods": {"on_each_member's_sign": {"agree": 3, "disagree": 0}, "on_each_pair's_order": {"agree": 3, "disagree": 0}}, "r²SCAN against r²SCAN+rVV10": {"on_each_member's_sign": {"agree": 3, "disagree": 0}, "on_each_pair's_order": {"agree": 3, "disagree": 0}, "mean_difference": 0.0767, "mean_absolute_difference_as_percent_of_the_mean_size": 0.6, "mean_absolute_difference_in_changes_between_members_as_percent_of_their_mean_size": 0.6}, "PBEsol against r²SCAN+rVV10": {"on_each_member's_sign": {"agree": 3, "disagree": 0}, "on_each_pair's_order": {"agree": 3, "disagree": 0}, "mean_difference": 0.92, "mean_absolute_difference_as_percent_of_the_mean_size": 7.4, "mean_absolute_difference_in_changes_between_members_as_percent_of_their_mean_size": 13.6}, "LDA against r²SCAN+rVV10": {"on_each_member's_sign": {"agree": 3, "disagree": 0}, "on_each_pair's_order": {"agree": 3, "disagree": 0}, "mean_difference": 0.417, "mean_absolute_difference_as_percent_of_the_mean_size": 3.3, "mean_absolute_difference_in_changes_between_members_as_percent_of_their_mean_size": 14.2}}}, {"quantity": "the wurtzite phase's e33, in C/m²", "methods_and_checks": ["DFT, for one domain at 0 K, from structures that the learned potential PET-MAD proposed. Each functional has its own relaxations. This quantity wasn't checked against measurements in GaN."], "members": [{"member": "n = 0 (Ga48N48)", "r²SCAN+rVV10": 1.02, "r²SCAN": 0.96, "PBEsol": 0.97, "LDA": 1.03}, {"member": "n = 4 (Ga40Zn4Ti4N48)", "r²SCAN+rVV10": 1.24, "r²SCAN": 1.16, "PBEsol": 1.21, "LDA": 1.29}, {"member": "n = 8 (Ga32Zn8Ti8N48)", "r²SCAN+rVV10": 1.41, "r²SCAN": 1.31, "PBEsol": 1.41, "LDA": 1.51}], "agreement": {"margin": 0.015, "all methods": {"on_each_member's_sign": {"agree": 3, "disagree": 0}, "on_each_pair's_order": {"agree": 3, "disagree": 0}}, "r²SCAN against r²SCAN+rVV10": {"on_each_member's_sign": {"agree": 3, "disagree": 0}, "on_each_pair's_order": {"agree": 3, "disagree": 0}, "mean_difference": -0.08, "mean_absolute_difference_as_percent_of_the_mean_size": 6.5, "mean_absolute_difference_in_changes_between_members_as_percent_of_their_mean_size": 10.3}, "PBEsol against r²SCAN+rVV10": {"on_each_member's_sign": {"agree": 3, "disagree": 0}, "on_each_pair's_order": {"agree": 3, "disagree": 0}, "mean_difference": -0.0267, "mean_absolute_difference_as_percent_of_the_mean_size": 2.2, "mean_absolute_difference_in_changes_between_members_as_percent_of_their_mean_size": 12.8}, "LDA against r²SCAN+rVV10": {"on_each_member's_sign": {"agree": 3, "disagree": 0}, "on_each_pair's_order": {"agree": 3, "disagree": 0}, "mean_difference": 0.0533, "mean_absolute_difference_as_percent_of_the_mean_size": 4.4, "mean_absolute_difference_in_changes_between_members_as_percent_of_their_mean_size": 23.1}}}, {"quantity": "the wurtzite phase's d33 with its plane clamped, in pm/V", "methods_and_checks": ["DFT, for one domain at 0 K, from structures that the learned potential PET-MAD proposed. Each functional has its own relaxations. This quantity wasn't checked against measurements in GaN."], "members": [{"member": "n = 0 (Ga48N48)", "r²SCAN+rVV10": 2.81, "r²SCAN": 2.67, "PBEsol": 2.85, "LDA": 2.82}, {"member": "n = 4 (Ga40Zn4Ti4N48)", "r²SCAN+rVV10": 3.95, "r²SCAN": 3.71, "PBEsol": 4.06, "LDA": 4.05}, {"member": "n = 8 (Ga32Zn8Ti8N48)", "r²SCAN+rVV10": 5.08, "r²SCAN": 4.74, "PBEsol": 5.35, "LDA": 5.41}], "agreement": {"margin": 0.05, "all methods": {"on_each_member's_sign": {"agree": 3, "disagree": 0}, "on_each_pair's_order": {"agree": 3, "disagree": 0}}, "r²SCAN against r²SCAN+rVV10": {"on_each_member's_sign": {"agree": 3, "disagree": 0}, "on_each_pair's_order": {"agree": 3, "disagree": 0}, "mean_difference": -0.24, "mean_absolute_difference_as_percent_of_the_mean_size": 6.1, "mean_absolute_difference_in_changes_between_members_as_percent_of_their_mean_size": 8.8}, "PBEsol against r²SCAN+rVV10": {"on_each_member's_sign": {"agree": 3, "disagree": 0}, "on_each_pair's_order": {"agree": 3, "disagree": 0}, "mean_difference": 0.14, "mean_absolute_difference_as_percent_of_the_mean_size": 3.5, "mean_absolute_difference_in_changes_between_members_as_percent_of_their_mean_size": 10.1}, "LDA against r²SCAN+rVV10": {"on_each_member's_sign": {"agree": 3, "disagree": 0}, "on_each_pair's_order": {"agree": 3, "disagree": 0}, "mean_difference": 0.147, "mean_absolute_difference_as_percent_of_the_mean_size": 3.7, "mean_absolute_difference_in_changes_between_members_as_percent_of_their_mean_size": 14.1}}}, {"quantity": "the wurtzite phase's thickness coupling kt², in %", "methods_and_checks": ["DFT, for one domain at 0 K, from structures that the learned potential PET-MAD proposed. Each functional has its own relaxations. This quantity wasn't checked against measurements in GaN."], "members": [{"member": "n = 0 (Ga48N48)", "r²SCAN+rVV10": 2.9, "r²SCAN": 2.6, "PBEsol": 2.7, "LDA": 2.9}, {"member": "n = 4 (Ga40Zn4Ti4N48)", "r²SCAN+rVV10": 4.2, "r²SCAN": 3.6, "PBEsol": 3.9, "LDA": 4.3}, {"member": "n = 8 (Ga32Zn8Ti8N48)", "r²SCAN+rVV10": 5.5, "r²SCAN": 4.8, "PBEsol": 5.3, "LDA": 5.9}], "agreement": {"margin": 0.15, "all methods": {"on_each_member's_sign": {"agree": 3, "disagree": 0}, "on_each_pair's_order": {"agree": 3, "disagree": 0}}, "r²SCAN against r²SCAN+rVV10": {"on_each_member's_sign": {"agree": 3, "disagree": 0}, "on_each_pair's_order": {"agree": 3, "disagree": 0}, "mean_difference": -0.533, "mean_absolute_difference_as_percent_of_the_mean_size": 12.7, "mean_absolute_difference_in_changes_between_members_as_percent_of_their_mean_size": 15.4}, "PBEsol against r²SCAN+rVV10": {"on_each_member's_sign": {"agree": 3, "disagree": 0}, "on_each_pair's_order": {"agree": 3, "disagree": 0}, "mean_difference": -0.233, "mean_absolute_difference_as_percent_of_the_mean_size": 5.6, "mean_absolute_difference_in_changes_between_members_as_percent_of_their_mean_size": 3.8}, "LDA against r²SCAN+rVV10": {"on_each_member's_sign": {"agree": 3, "disagree": 0}, "on_each_pair's_order": {"agree": 3, "disagree": 0}, "mean_difference": 0.167, "mean_absolute_difference_as_percent_of_the_mean_size": 4.0, "mean_absolute_difference_in_changes_between_members_as_percent_of_their_mean_size": 15.4}}}, {"quantity": "the wurtzite phase's C33, in GPa", "methods_and_checks": ["DFT, for one domain at 0 K, from structures that the learned potential PET-MAD proposed. Each functional has its own relaxations. Against measurements, the stiffness of stress-free cells in r²SCAN+rVV10 had errors of −2 to +5% (5 values) in GaN."], "members": [{"member": "n = 0 (Ga48N48)", "r²SCAN+rVV10": 362.0, "r²SCAN": 359.0, "PBEsol": 343.0, "LDA": 367.0}, {"member": "n = 4 (Ga40Zn4Ti4N48)", "r²SCAN+rVV10": 315.0, "r²SCAN": 313.0, "PBEsol": 298.0, "LDA": 319.0}, {"member": "n = 8 (Ga32Zn8Ti8N48)", "r²SCAN+rVV10": 277.0, "r²SCAN": 277.0, "PBEsol": 263.0, "LDA": 279.0}], "agreement": {"margin": 1.5, "all methods": {"on_each_member's_sign": {"agree": 3, "disagree": 0}, "on_each_pair's_order": {"agree": 3, "disagree": 0}}, "r²SCAN against r²SCAN+rVV10": {"on_each_member's_sign": {"agree": 3, "disagree": 0}, "on_each_pair's_order": {"agree": 3, "disagree": 0}, "mean_difference": -1.67, "mean_absolute_difference_as_percent_of_the_mean_size": 0.5, "mean_absolute_difference_in_changes_between_members_as_percent_of_their_mean_size": 3.5}, "PBEsol against r²SCAN+rVV10": {"on_each_member's_sign": {"agree": 3, "disagree": 0}, "on_each_pair's_order": {"agree": 3, "disagree": 0}, "mean_difference": -16.7, "mean_absolute_difference_as_percent_of_the_mean_size": 5.2, "mean_absolute_difference_in_changes_between_members_as_percent_of_their_mean_size": 5.9}, "LDA against r²SCAN+rVV10": {"on_each_member's_sign": {"agree": 3, "disagree": 0}, "on_each_pair's_order": {"agree": 3, "disagree": 0}, "mean_difference": 3.67, "mean_absolute_difference_as_percent_of_the_mean_size": 1.2, "mean_absolute_difference_in_changes_between_members_as_percent_of_their_mean_size": 3.5}}}]}